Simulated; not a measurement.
{"material": "amorphous SiO₂/largely crystalline HfO₂ with an oxide layer of 50% La and 50% Na, at 10.9×10¹⁴ cations/cm²", "family": "thinner and thicker dipole layers between amorphous silica and largely crystalline hafnia", "design": {"dopant": "Na", "codopant": "La", "share": 50, "cations": 12}, "added_cations_1e14_per_cm2": {"La": 5.44, "Na": 5.44}, "method": "Learned potentials made this structure. NEP89 quenched the two films, and PET-MAD relaxed them, and then, with every mass set to 25 u, melted the middle of the stack at 5000 K, held it at 3200 K for 4.5 ps, cooled it to 1400 K in 9 ps and then to 100 K, and relaxed it. r²SCAN at 500 eV (PAW, Γ point, dipole correction) then relaxed it for up to 12 steps, towards 0.12 eV/Å. Atoms tagged 0 stayed where the potentials put them, and those tagged 2 moved as one body. The undoped stacks' and crystalline oxides' values were calculated beforehand in the DFT code, with the same PAW files. A threshold shift is the vacuum step of a blank, which is the same stack with a layer of HfO₂, less this stack's. The blank's layer has as many cations as this one. What HSE06 adds to the blank is taken from a blank with eight. No cell was tested for whether bonds still join the silica to the hafnia.", "check_against_measurements": "At this dose the method failed its check. With La, Al and Y, mean shifts from the blank were 0.37 V off, where predicting no shift gives 0.29, though the three came out in the measured order. From the stack with no layer, which wasn't the check's zero, they were 0.20 V off. The measured values were interpolated or scaled from other doses, and the other elements and quantities are unchecked at this one. Measured with La alone, in other stacks: −55 mV for each 10¹⁴/cm² (Suarez-Segovia et al., IEEE Electron Device Letters), and −0.35 V from a cap of unknown dose (Sato et al., VLSI Symposium 2008). No measured shift was compared for Na.", "limits": "There is no silicon channel, gate metal or fixed charge, and the layer was put at the interface by hand. The potentials have no explicit long-range electrostatics. PET-MAD's energies favour large dipoles more than r²SCAN's do, so it probably exaggerates differences between layers. The slab's free faces can set its gap. The melt's height is fixed by an assumed volume for each oxide, which the added thickness mostly repeats.", "note": "This is one small glass. Its step scatters from glass to glass by 0.6 to 1.2 V, depending on the layer, so only the mean of many is a prediction. A state's shares are as the DFT code divides it among the atoms, and another division would give other shares.", "zero_of_the_shifts": "The blank only adds HfO₂ to HfO₂, which should shift nothing, yet its vacuum step lies 0.41 ± 0.05 V from that of the stack with no layer, for an unknown cause. So the zero of these shifts is unsure by about that much, and those from the blank were mostly more negative than the measured ones.", "threshold_shift_of_all_cells_V": {"mean": -1.613, "standard_error": 0.081, "cells": 126, "mean_from_the_stack_with_no_layer": -1.198}, "r2SCAN": {"vacuum_step_hafnia_less_silica_eV": 0.235, "slab_gap_eV": 3.618, "highest_filled_state_shares": {"O": 0.94, "Si": 0.02, "Hf": 0.01, "Na": 0.01, "La": 0.01}, "lowest_empty_state_shares": {"O": 0.67, "Si": 0.26, "Hf": 0.0, "Na": 0.06, "La": 0.01}, "threshold_shift_V": -2.174, "largest_force_left_eV_per_angstrom": 0.44, "dopants": {"La": {"effective_coordination_number": 5.36, "oxygen_bond_angstrom": 2.421, "share_of_its_oxygens_on_Si": 0.48, "share_of_its_oxygens_on_Hf": 0.48}, "Na": {"effective_coordination_number": 4.27, "oxygen_bond_angstrom": 2.366, "share_of_its_oxygens_on_Si": 0.77, "share_of_its_oxygens_on_Hf": 0.23}}, "Si_O_Si_bridges": 42, "oxygens_on_one_Si": 12, "O_O_bonds": 0}, "structure_from_the_learned_potentials": {"cell_angstrom": [10.5, 10.5, 30.0], "elements": "O O Si O O O O Si O O O Si O O O Si O Si Si O O O O O O O Si O Si Si O O O Si O O Si O Si O Si O O O O Si O O Si O Si O O O O Si O O Si O O Si Si O O Si Si O Si Si O O O Hf O Hf O Hf Hf Hf Hf Hf O O O O O Hf O O O O O O O Hf O Hf O Hf O Hf O O Hf O Hf O Hf O O O Hf O O O O Hf O O O O O Hf O Hf Hf O O O Hf O Hf O O O O Hf O Hf O O O O Na La La O O O O La O O O O Na O Na La O O Na La Na Na La O", "tags": "011101100111100111110100110110010101000001100110000011000111101100001101111222121222221211121211222122211122121111222122121211211211111122222121111111111111111111111111", "positions_angstrom": [[8.967, 6.445, 8.36], [5.892, 9.27, 19.056], [2.831, 1.902, 13.016], [5.089, 6.668, 9.98], [9.405, 0.626, 8.246], [6.356, 6.991, 12.407], [9.236, 4.899, 10.493], [9.169, 3.607, 6.492], [5.308, 5.463, 5.533], [0.409, 7.796, 17.132], [9.075, 6.724, 12.698], [7.857, 7.598, 12.18], [4.443, 9.584, 11.326], [7.286, 8.563, 8.124], [1.901, 3.538, 7.773], [0.652, 0.062, 12.267], [8.103, 0.094, 10.456], [2.06, 4.303, 9.205], [9.48, 10.355, 9.661], [2.552, 9.517, 9.716], [4.008, 9.13, 7.613], [3.687, 4.627, 9.216], [6.119, 5.39, 7.965], [0.86, 5.498, 9.034], [1.948, 9.616, 12.281], [10.014, 10.101, 13.24], [3.455, 10.267, 8.609], [8.133, 2.686, 10.732], [2.931, 8.899, 11.208], [6.698, 5.622, 6.414], [3.082, 10.198, 5.451], [0.143, 0.32, 10.704], [2.336, 0.606, 7.785], [8.758, 9.587, 14.178], [7.866, 4.524, 6.066], [9.497, 8.321, 14.999], [9.377, 0.523, 6.62], [7.292, 7.122, 6.058], [1.704, 3.716, 6.171], [3.676, 7.601, 5.318], [1.979, 0.696, 6.19], [2.575, 7.37, 11.19], [7.741, 8.965, 13.053], [3.804, 6.419, 7.497], [4.608, 0.813, 9.131], [0.529, 8.573, 15.681], [5.982, 1.361, 11.293], [8.884, 2.026, 6.167], [8.414, 7.812, 9.035], [9.402, 3.874, 8.077], [4.685, 5.792, 8.688], [0.396, 0.261, 6.042], [1.779, 3.744, 10.639], [3.414, 1.185, 14.294], [2.661, 4.949, 5.608], [9.754, 5.168, 8.982], [0.123, 4.007, 5.809], [8.254, 4.147, 12.954], [7.602, 1.306, 11.447], [4.266, 5.44, 12.238], [7.885, 7.684, 10.532], [7.172, 8.71, 6.49], [8.009, 4.202, 11.39], [3.488, 1.52, 11.532], [8.358, 9.813, 6.121], [4.127, 9.036, 5.996], [3.829, 6.07, 5.915], [2.122, 2.226, 5.614], [5.516, 6.019, 11.457], [4.658, 0.634, 10.834], [5.762, 9.239, 5.824], [9.739, 8.794, 9.204], [4.264, 7.33, 17.094], [9.201, 0.096, 20.595], [5.388, 1.937, 19.597], [3.953, 9.261, 23.148], [0.452, 5.38, 24.628], [2.2, 1.425, 24.251], [7.618, 8.001, 19.17], [7.449, 4.017, 23.158], [5.657, 5.481, 20.605], [2.202, 6.677, 24.256], [9.191, 5.428, 22.676], [7.453, 7.825, 24.682], [9.189, 0.177, 22.664], [0.451, 7.823, 24.678], [6.862, 5.048, 15.56], [0.451, 4.014, 23.153], [7.48, 9.442, 21.055], [9.214, 3.19, 15.448], [9.226, 3.796, 19.034], [5.704, 8.147, 22.867], [6.769, 2.302, 17.255], [2.2, 5.426, 22.672], [9.183, 9.402, 18.945], [3.857, 8.673, 18.618], [7.449, 2.572, 24.68], [7.451, 9.263, 23.148], [9.198, 2.901, 22.864], [9.252, 5.376, 20.495], [9.2, 8.147, 22.864], [0.45, 9.262, 23.149], [7.446, 0.13, 24.622], [4.067, 10.285, 17.411], [0.781, 3.094, 19.204], [0.861, 4.971, 14.847], [9.197, 1.426, 24.25], [5.699, 2.9, 22.866], [5.845, 0.22, 20.476], [5.702, 5.429, 22.674], [6.948, 7.304, 17.478], [1.71, 7.724, 14.928], [2.039, 0.325, 20.51], [2.272, 7.213, 18.892], [3.952, 0.127, 24.621], [2.203, 2.898, 22.861], [0.451, 2.57, 24.673], [0.446, 8.071, 19.2], [5.698, 0.178, 22.662], [3.952, 7.822, 24.678], [7.421, 4.15, 20.993], [2.201, 8.148, 22.864], [0.558, 6.684, 20.723], [5.703, 6.676, 24.26], [7.344, 6.678, 20.615], [5.686, 5.72, 16.968], [5.699, 1.423, 24.251], [0.422, 4.156, 21.031], [3.946, 4.431, 21.064], [0.443, 0.13, 24.621], [7.231, 2.982, 19.022], [6.069, 4.728, 18.725], [2.43, 5.814, 20.477], [1.353, 2.598, 17.336], [2.655, 3.466, 13.293], [1.952, 9.641, 18.946], [7.448, 5.38, 24.638], [9.2, 6.678, 24.26], [3.948, 2.57, 24.68], [3.951, 4.014, 23.155], [2.198, 0.175, 22.668], [7.739, 1.313, 20.067], [3.951, 5.38, 24.63], [4.318, 6.904, 20.187], [4.356, 3.526, 11.129], [3.925, 2.164, 17.736], [7.262, 2.482, 14.893], [4.069, 4.517, 16.668], [0.747, 10.162, 15.811], [6.523, 4.769, 10.988], [1.182, 1.518, 12.764], [8.995, 5.639, 14.768], [8.036, 0.001, 15.283], [8.0, 1.3, 12.953], [1.983, 4.695, 18.91], [9.296, 6.768, 19.008], [1.4, 7.674, 9.065], [3.935, 9.892, 20.799], [9.45, 0.256, 17.068], [0.795, 2.572, 15.169], [2.565, 2.022, 19.688], [0.427, 9.418, 21.032], [10.461, 2.704, 11.132], [2.053, 5.623, 12.815], [6.225, 9.486, 16.593], [3.002, 9.796, 15.357], [2.21, 5.97, 16.74], [0.167, 1.354, 20.129]]}, "structure_after_r2SCAN": {"cell_angstrom": [10.5, 10.5, 30.0], "elements": "O O Si O O O O Si O O O Si O O O Si O Si Si O O O O O O O Si O Si Si O O O Si O O Si O Si O Si O O O O Si O O Si O Si O O O O Si O O Si O O Si Si O O Si Si O Si Si O O O Hf O Hf O Hf Hf Hf Hf Hf O O O O O Hf O O O O O O O Hf O Hf O Hf O Hf O O Hf O Hf O Hf O O O Hf O O O O Hf O O O O O Hf O Hf Hf O O O Hf O Hf O O O O Hf O Hf O O O O Na La La O O O O La O O O O Na O Na La O O Na La Na Na La O", "tags": "011101100111100111110100110110010101000001100110000011000111101100001101111222121222221211121211222122211122121111222122121211211211111122222121111111111111111111111111", "positions_angstrom": [[8.967, 6.445, 8.36], [6.013, 8.56, 18.467], [2.936, 1.755, 13.082], [5.112, 6.645, 9.97], [9.405, 0.626, 8.246], [6.188, 7.098, 12.352], [9.262, 4.859, 10.478], [9.169, 3.607, 6.492], [5.308, 5.463, 5.533], [0.581, 7.164, 16.612], [8.813, 6.519, 12.67], [7.741, 7.554, 12.166], [4.529, 9.433, 11.156], [7.286, 8.563, 8.124], [1.901, 3.538, 7.773], [0.825, -0.12, 12.141], [8.203, 0.021, 10.387], [2.045, 4.299, 9.193], [9.587, 10.306, 9.617], [2.548, 9.464, 9.656], [4.008, 9.13, 7.613], [3.67, 4.631, 9.213], [6.119, 5.39, 7.965], [0.86, 5.498, 9.034], [2.138, 9.46, 12.21], [10.143, 9.739, 12.935], [3.455, 10.267, 8.609], [8.012, 2.664, 10.593], [3.019, 8.74, 11.059], [6.698, 5.622, 6.414], [3.082, 10.198, 5.451], [0.304, 0.251, 10.601], [2.336, 0.606, 7.785], [8.98, 9.391, 14.025], [7.866, 4.524, 6.066], [9.626, 8.048, 14.748], [9.377, 0.523, 6.62], [7.292, 7.122, 6.058], [1.704, 3.716, 6.171], [3.676, 7.601, 5.318], [1.979, 0.696, 6.19], [2.569, 7.242, 10.963], [7.753, 8.923, 13.05], [3.804, 6.419, 7.497], [4.608, 0.813, 9.131], [0.734, 8.064, 15.252], [6.113, 1.099, 11.429], [8.884, 2.026, 6.167], [8.414, 7.812, 9.035], [9.402, 3.874, 8.077], [4.685, 5.792, 8.688], [0.396, 0.261, 6.042], [1.73, 3.652, 10.582], [3.658, 0.998, 14.276], [2.661, 4.949, 5.608], [9.754, 5.168, 8.982], [0.123, 4.007, 5.809], [8.455, 3.9, 12.86], [7.728, 1.245, 11.349], [4.206, 5.383, 12.182], [7.882, 7.7, 10.523], [7.172, 8.71, 6.49], [8.04, 4.153, 11.361], [3.618, 1.395, 11.585], [8.358, 9.813, 6.121], [4.127, 9.036, 5.996], [3.829, 6.07, 5.915], [2.122, 2.226, 5.614], [5.47, 5.984, 11.463], [4.758, 0.523, 10.831], [5.762, 9.239, 5.824], [9.78, 8.75, 9.138], [4.244, 6.676, 16.55], [9.257, -0.62, 20.03], [5.473, 1.291, 19.167], [4.035, 8.555, 22.584], [0.534, 4.674, 24.064], [2.282, 0.718, 23.688], [7.727, 7.286, 18.561], [7.531, 3.311, 22.594], [5.736, 4.801, 20.054], [2.284, 5.97, 23.692], [9.274, 4.721, 22.113], [7.536, 7.119, 24.119], [9.271, -0.53, 22.101], [0.533, 7.116, 24.115], [6.542, 4.58, 14.882], [0.533, 3.308, 22.59], [7.555, 8.753, 20.503], [8.798, 3.122, 15.498], [9.262, 3.097, 18.535], [5.786, 7.44, 22.304], [6.49, 1.666, 16.71], [2.282, 4.72, 22.109], [9.284, 8.668, 18.399], [3.941, 8.039, 18.066], [7.531, 1.866, 24.117], [7.533, 8.557, 22.585], [9.28, 2.194, 22.301], [9.302, 4.672, 19.924], [9.282, 7.44, 22.301], [0.532, 8.556, 22.586], [7.528, -0.576, 24.059], [4.205, 9.638, 16.897], [0.809, 2.42, 18.701], [0.571, 4.605, 14.579], [9.279, 0.72, 23.687], [5.781, 2.194, 22.303], [5.925, -0.486, 19.908], [5.784, 4.723, 22.111], [7.126, 6.525, 16.858], [1.791, 7.193, 14.337], [2.118, -0.353, 19.932], [2.362, 6.542, 18.421], [4.035, -0.579, 24.058], [2.285, 2.191, 22.298], [0.533, 1.864, 24.11], [0.534, 7.374, 18.718], [5.78, -0.529, 22.099], [4.034, 7.115, 24.115], [7.463, 3.422, 20.427], [2.283, 7.441, 22.3], [0.612, 5.974, 20.206], [5.785, 5.97, 23.697], [7.461, 5.978, 20.025], [5.584, 5.127, 16.472], [5.781, 0.717, 23.688], [0.488, 3.447, 20.495], [4.026, 3.746, 20.503], [0.525, -0.577, 24.057], [7.205, 2.295, 18.466], [6.145, 4.093, 18.169], [2.516, 5.126, 19.956], [1.145, 1.978, 16.77], [2.719, 3.309, 13.27], [2.013, 8.973, 18.376], [7.53, 4.674, 24.075], [9.282, 5.971, 23.697], [4.03, 1.863, 24.117], [4.033, 3.307, 22.592], [2.28, -0.532, 22.105], [7.844, 0.51, 19.234], [4.033, 4.673, 24.066], [4.428, 6.221, 19.627], [4.08, 3.478, 11.153], [3.894, 1.5, 17.056], [7.048, 2.281, 14.525], [4.049, 3.846, 16.274], [1.136, 9.585, 15.391], [6.563, 4.79, 11.081], [1.312, 1.296, 12.766], [8.766, 5.481, 14.814], [8.523, -0.051, 15.13], [8.427, 1.265, 12.748], [2.021, 4.014, 18.391], [9.414, 6.042, 18.41], [1.408, 7.652, 8.936], [4.018, 9.198, 20.188], [10.197, -0.226, 16.894], [0.18, 2.308, 14.788], [2.596, 1.34, 19.086], [0.511, 8.722, 20.47], [10.43, 2.61, 11.233], [1.918, 5.504, 12.685], [6.567, 9.596, 16.374], [3.271, 9.294, 14.758], [2.195, 5.25, 16.326], [0.224, 0.616, 19.498]]}, "run_times": ["melt and quench of 2 cells with the learned potential PET-MAD, 64 runs (168 atoms): 3,001 to 10,819 s each on 4 vCPUs (AMD EPYC, Intel Xeon).", "r²SCAN relaxation, 126 runs (168 atoms): 140 to 1,086 s each on 16 vCPUs (AMD EPYC, Intel Xeon).", "HSE06 single point, 4 runs (168 atoms): 629 to 934 s each on 16 vCPUs (AMD EPYC, Intel Xeon)."]}